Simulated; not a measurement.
{"material": "amorphous Zr₀.₇Ti₀.₃O₂ on Si", "family": "amorphous insulators on silicon, germanium and other cubic channels", "design": {"channel": "Si", "host": "Zr", "guest": "Ti", "share": 0.3, "nitrogen": 0}, "what": "one periodic stack of amorphous Zr₀.₇Ti₀.₃O₂ and Si(001), with two interfaces", "formula": "Ti11Zr26O90Si88", "method": "A stack is periodic, with two abrupt interfaces on Si(001), and has no native oxide, interlayer, hydrogen or fixed charge. The insulator has just enough extra anions to take the electrons of the faces' cut bonds. The insulator was melted and quenched between the faces by the learned potential PET-MAD, with every mass set to 25 u, under restraints that keep the channel whole, its back bonds free of anions, the anions apart and the film unpolarised. Then r²SCAN relaxed it for up to about eight steps at one k-point, with the channel's inner planes held, and lined up the two sides by the potentials at their atoms. The insulator's edges are medians over 6 cells of the glass alone, which PET-MAD quenched and r²SCAN relaxed. They are from PBE0 with 1/ε∞ of exact exchange, in one snapshot of PET-MAD's zero-point and 300 K vibrations. The channel's edges are HSE06's at r²SCAN's lattice, with the valence edge raised as spin–orbit coupling raises r²SCAN's. The code is our DFT code, but for the channel's lattice and spin–orbit shift and the glass's ε∞, which are VASP's.", "check_against_measurements": {"summary": "This method failed its check, against internal photoemission from one group on 12 channels and photoemission from seven groups on silicon. Between channels, a change in the insulator's conduction edge over the channel's valence edge was 0.68 eV off (root mean square), where 0.5 was allowed and predicting no change gives 0.70. A change of insulator was 0.69 eV off for electrons, against 0.64, and 0.87 for holes, against 0.92. Without silica, both were about twice as far off as predicting no change. Against internal photoemission, the conduction edges of insulators other than silica lay 0.5 eV too low on silicon, on average, and 0.5 eV too high on germanium. Barriers for holes were 0.7 eV too high on average, and Al₂O₃'s and HfO₂'s on silicon 0.9 to 2.3 eV too high. Nine of the alloy channels weren't compared, SiGe among them. The channel's gap, which the barrier for electrons subtracts, is unchecked, as are the density, the permittivity and the bonds.", "properties": {}}, "caveats": ["The potential feels no long-range field, and it sets where the ions near the interface end up, and so the interface's dipole. Melting eight pairs again in r²SCAN moved their mean barriers by up to 0.7 eV, and the standard errors leave that out.", "A stack has a gap if r²SCAN gives it over 0.3 eV at its one k-point. The others are averaged in, and the mean is unsound if they are the majority.", "By our own rule, a cell is partly crystallised if its cations' strongest Bragg peak is over half a perfect crystal's. Glassy ones have 0.15 to 0.4 of it, and some lie between.", "The hybrid's gaps of these glasses can miss those of real films by about 2 eV either way. Silica's is 9.9 eV against a measured 8.9 (Afanas'ev and Stesmans, 2000)."], "why_null": "On silicon, melts by this potential put the conduction edges of Al₂O₃, AlN and ZrO₂ 0.9 to 1.7 eV below those from internal photoemission, so such melts' barriers are left null where the cations are mostly Al or mostly Zr.", "against_photoemission": "This very pair wasn't compared. In the check's ZrO₂ on Si, the insulator's conduction edge over the channel's valence edge is 0.57 eV below the median of 3 series of measurements (whose values span 1.0 eV), and the barrier for holes is 0.30 eV above the median of 3 series of measurements (whose values span 0.6 eV). This design may miss by another amount.", "this_stack": {"electron_barrier_ev": null, "hole_barrier_ev": null, "r2scan_gap_at_one_k_point_ev": 0.628}, "mean_of_all_stacks": {"electron_barrier_ev": null, "hole_barrier_ev": null, "percent_with_a_gap": 70.0}, "partly_crystallised": false, "strongest_bragg_peak_of_the_cations": 0.288, "mean_atom_of_the_channel_faces": {"bonds_to_insulator_anions": 1.938, "bonds_to_insulator_cations": 0.0, "bonds_along_the_face": 0.0, "share_with_under_four_bonds": 0.062}, "largest_force_left_ev_angstrom": 0.048, "quench_ps": 13.8, "structure_from_learned_potential": {"lattice_angstrom": [[10.88, 0.0, 0.0], [0.0, 10.88, 0.0], [0.0, 0.0, 30.43]], "sites_fractional": [["Si", 0.9753, 0.984, 0.4442], ["Si", 0.2776, 0.2708, 0.4497], ["Si", 0.9704, 0.4722, 0.4329], ["Si", 0.2508, 0.7959, 0.4527], ["Si", 0.4844, 0.9771, 0.4464], ["Si", 0.7698, 0.275, 0.4483], ["Si", 0.478, 0.4909, 0.454], ["Si", 0.7603, 0.7842, 0.4504], ["Si", 0.1317, 0.3682, 0.4021], ["Si", 0.3797, 0.1272, 0.4038], ["Si", 0.12, 0.8823, 0.3997], ["Si", 0.3653, 0.6354, 0.4103], ["Si", 0.6226, 0.3843, 0.4064], ["Si", 0.8694, 0.13, 0.4024], ["Si", 0.6233, 0.8752, 0.4003], ["Si", 0.8669, 0.6371, 0.4043], ["Si", 0.9995, 0.2478, 0.3576], ["Si", 0.2519, 0.0054, 0.3576], ["Si", 0.0004, 0.7495, 0.3575], ["Si", 0.2526, 0.5058, 0.3599], ["Si", 0.5042, 0.2535, 0.3592], ["Si", 0.7488, 0.0024, 0.3572], ["Si", 0.4951, 0.7454, 0.3594], ["Si", 0.7479, 0.502, 0.359], ["Si", 0.125, 0.125, 0.3128], ["Si", 0.375, 0.375, 0.3128], ["Si", 0.125, 0.625, 0.3128], ["Si", 0.375, 0.875, 0.3128], ["Si", 0.625, 0.125, 0.3128], ["Si", 0.875, 0.375, 0.3128], ["Si", 0.625, 0.625, 0.3128], ["Si", 0.875, 0.875, 0.3128], ["Si", 0.0, 0.0, 0.2681], ["Si", 0.25, 0.25, 0.2681], ["Si", 0.0, 0.5, 0.2681], ["Si", 0.25, 0.75, 0.2681], ["Si", 0.5, 0.0, 0.2681], ["Si", 0.75, 0.25, 0.2681], ["Si", 0.5, 0.5, 0.2681], ["Si", 0.75, 0.75, 0.2681], ["Si", 0.125, 0.375, 0.2235], ["Si", 0.375, 0.125, 0.2235], ["Si", 0.125, 0.875, 0.2235], ["Si", 0.375, 0.625, 0.2235], ["Si", 0.625, 0.375, 0.2235], ["Si", 0.875, 0.125, 0.2235], ["Si", 0.625, 0.875, 0.2235], ["Si", 0.875, 0.625, 0.2235], ["Si", 0.0, 0.25, 0.1788], ["Si", 0.25, 0.0, 0.1788], ["Si", 0.0, 0.75, 0.1788], ["Si", 0.25, 0.5, 0.1788], ["Si", 0.5, 0.25, 0.1788], ["Si", 0.75, 0.0, 0.1788], ["Si", 0.5, 0.75, 0.1788], ["Si", 0.75, 0.5, 0.1788], ["Si", 0.125, 0.125, 0.1341], ["Si", 0.375, 0.375, 0.1341], ["Si", 0.125, 0.625, 0.1341], ["Si", 0.375, 0.875, 0.1341], ["Si", 0.625, 0.125, 0.1341], ["Si", 0.875, 0.375, 0.1341], ["Si", 0.625, 0.625, 0.1341], ["Si", 0.875, 0.875, 0.1341], ["Si", 0.0038, 0.9967, 0.0888], ["Si", 0.2539, 0.248, 0.086], ["Si", 0.0027, 0.4979, 0.0873], ["Si", 0.2494, 0.7502, 0.0904], ["Si", 0.4987, 0.0042, 0.0901], ["Si", 0.7509, 0.2458, 0.0887], ["Si", 0.5046, 0.4937, 0.0881], ["Si", 0.7533, 0.745, 0.0882], ["Si", 0.1329, 0.3761, 0.0404], ["Si", 0.3779, 0.1187, 0.0396], ["Si", 0.1256, 0.8704, 0.0434], ["Si", 0.378, 0.6252, 0.0478], ["Si", 0.6245, 0.3637, 0.0411], ["Si", 0.8793, 0.1193, 0.0448], ["Si", 0.6298, 0.8818, 0.0488], ["Si", 0.8732, 0.6174, 0.0405], ["Si", 0.9873, 0.2591, 0.0002], ["Si", 0.2726, 0.967, 0.9968], ["Si", 0.0189, 0.7276, 0.9979], ["Si", 0.2405, 0.5332, 0.9985], ["Si", 0.5304, 0.2116, 0.9929], ["Si", 0.7424, 0.0059, 0.9991], ["Si", 0.4873, 0.7725, 0.0084], ["Si", 0.7737, 0.4602, 0.997], ["Ti", 0.4326, 0.7684, 0.8357], ["Ti", 0.289, 0.5693, 0.8939], ["O", 0.1812, 0.5799, 0.6409], ["O", 0.1737, 0.1884, 0.8781], ["O", 0.9596, 0.7292, 0.8512], ["O", 0.0099, 0.1242, 0.7925], ["O", 0.3394, 0.3518, 0.5901], ["O", 0.4386, 0.6282, 0.7006], ["O", 0.3799, 0.8625, 0.9873], ["O", 0.643, 0.3751, 0.5969], ["Zr", 0.011, 0.5364, 0.8399], ["Zr", 0.8969, 0.8771, 0.9029], ["O", 0.4874, 0.2668, 0.5295], ["Zr", 0.3984, 0.0344, 0.7855], ["O", 0.8261, 0.9298, 0.8362], ["O", 0.098, 0.9532, 0.6775], ["Zr", 0.7904, 0.7575, 0.8115], ["O", 0.2664, 0.2497, 0.78], ["O", 0.5157, 0.5202, 0.5048], ["O", 0.1054, 0.3776, 0.8186], ["O", 0.3479, 0.7916, 0.6482], ["Ti", 0.5709, 0.5083, 0.8034], ["O", 0.9264, 0.0784, 0.8918], ["O", 0.3238, 0.4212, 0.867], ["O", 0.4798, 0.0918, 0.5827], ["O", 0.1365, 0.1345, 0.577], ["O", 0.1981, 0.8642, 0.5948], ["Zr", 0.1511, 0.785, 0.6522], ["O", 0.3059, 0.0319, 0.7248], ["O", 0.7463, 0.6947, 0.5936], ["O", 0.1758, 0.8029, 0.4984], ["Zr", 0.3176, 0.1841, 0.5571], ["O", 0.3793, 0.743, 0.7765], ["O", 0.7447, 0.0796, 0.7728], ["O", 0.9182, 0.1402, 0.6399], ["O", 0.2179, 0.0132, 0.9504], ["O", 0.5524, 0.9489, 0.9138], ["Ti", 0.2572, 0.2865, 0.8421], ["O", 0.2298, 0.9636, 0.8004], ["O", 0.1286, 0.5606, 0.8903], ["O", 0.0443, 0.1868, 0.9589], ["Zr", 0.5005, 0.4263, 0.5631], ["O", 0.0009, 0.4408, 0.7199], ["O", 0.8644, 0.585, 0.7943], ["O", 0.8082, 0.9008, 0.6525], ["O", 0.622, 0.4617, 0.8571], ["Zr", 0.1273, 0.9546, 0.5392], ["O", 0.9812, 0.7041, 0.6376], ["O", 0.7881, 0.9394, 0.9545], ["Zr", 0.7779, 0.293, 0.6306], ["O", 0.4821, 0.6889, 0.8881], ["O", 0.1436, 0.6287, 0.7967], ["O", 0.7238, 0.2191, 0.4935], ["Zr", 0.3861, 0.9284, 0.5985], ["O", 0.9747, 0.7782, 0.951], ["O", 0.6551, 0.1268, 0.6859], ["O", 0.7538, 0.1558, 0.5845], ["O", 0.1402, 0.3387, 0.6477], ["Zr", 0.4331, 0.1049, 0.6824], ["Ti", 0.2604, 0.6237, 0.7523], ["Ti", 0.6604, 0.7911, 0.5542], ["O", 0.4968, 0.231, 0.94], ["O", 0.5538, 0.0143, 0.491], ["Ti", 0.0962, 0.0837, 0.914], ["O", 0.6961, 0.7457, 0.4966], ["O", 0.0231, 0.8677, 0.7744], ["O", 0.5178, 0.9615, 0.6542], ["Zr", 0.6173, 0.1279, 0.5379], ["O", 0.0915, 0.1752, 0.714], ["O", 0.408, 0.1654, 0.8425], ["Zr", 0.108, 0.1465, 0.6433], ["O", 0.8901, 0.4224, 0.8708], ["O", 0.6491, 0.5622, 0.7492], ["O", 0.477, 0.9271, 0.8333], ["O", 0.7479, 0.3476, 0.6954], ["O", 0.0448, 0.0345, 0.4867], ["O", 0.9629, 0.9487, 0.5753], ["Zr", 0.6689, 0.9425, 0.6988], ["Zr", 0.1172, 0.0006, 0.744], ["O", 0.8802, 0.3565, 0.9831], ["O", 0.594, 0.6958, 0.8114], ["Zr", 0.3972, 0.3485, 0.7488], ["Ti", 0.8122, 0.7239, 0.6465], ["Zr", 0.0451, 0.2922, 0.7621], ["O", 0.837, 0.5854, 0.682], ["O", 0.7125, 0.4797, 0.9487], ["Zr", 0.8185, 0.4859, 0.7379], ["O", 0.5787, 0.721, 0.97], ["O", 0.3127, 0.5252, 0.9514], ["Ti", 0.843, 0.0137, 0.6039], ["O", 0.5075, 0.7865, 0.5815], ["O", 0.7397, 0.7621, 0.8846], ["O", 0.2439, 0.2255, 0.4979], ["O", 0.376, 0.8785, 0.4574], ["O", 0.1261, 0.6256, 0.9892], ["O", 0.5247, 0.9232, 0.7416], ["O", 0.63, 0.7511, 0.6755], ["Zr", 0.8541, 0.1059, 0.8285], ["O", 0.5816, 0.356, 0.7755], ["O", 0.646, 0.1165, 0.9856], ["O", 0.8786, 0.3803, 0.4589], ["Zr", 0.0139, 0.5038, 0.6559], ["Zr", 0.5514, 0.7279, 0.7427], ["O", 0.6952, 0.1931, 0.8697], ["Zr", 0.5318, 0.1157, 0.8897], ["Zr", 0.7358, 0.3772, 0.895], ["O", 0.4099, 0.5093, 0.7889], ["Zr", 0.1217, 0.8187, 0.8283], ["O", 0.4112, 0.3044, 0.6832], ["O", 0.9084, 0.4091, 0.6168], ["O", 0.2637, 0.4656, 0.7221], ["Zr", 0.301, 0.438, 0.6497], ["O", 0.0817, 0.92, 0.8828], ["O", 0.2982, 0.0912, 0.6367], ["Ti", 0.4783, 0.6911, 0.6463], ["O", 0.2782, 0.7324, 0.8586], ["O", 0.8518, 0.3137, 0.7733], ["O", 0.7366, 0.812, 0.7507], ["O", 0.708, 0.9443, 0.5631], ["Ti", 0.5971, 0.7861, 0.9157], ["O", 0.4893, 0.169, 0.7476], ["O", 0.3695, 0.3876, 0.4544], ["O", 0.3092, 0.9982, 0.5404], ["Zr", 0.6838, 0.2246, 0.743], ["O", 0.1862, 0.7228, 0.7154], ["O", 0.8709, 0.8822, 0.4598], ["O", 0.4441, 0.5484, 0.6161]]}, "structure_after_r2scan": {"lattice_angstrom": [[10.88, 0.0, 0.0], [0.0, 10.88, 0.0], [0.0, 0.0, 30.43]], "sites_fractional": [["Si", 0.9764, 0.9811, 0.444], ["Si", 0.2752, 0.2709, 0.4474], ["Si", 0.9655, 0.4685, 0.4312], ["Si", 0.2541, 0.7897, 0.4495], ["Si", 0.4825, 0.9759, 0.4452], ["Si", 0.7688, 0.2719, 0.4479], ["Si", 0.4763, 0.4879, 0.4535], ["Si", 0.7609, 0.7834, 0.4484], ["Si", 0.1303, 0.3688, 0.4008], ["Si", 0.3785, 0.1271, 0.4035], ["Si", 0.1202, 0.8811, 0.3993], ["Si", 0.3678, 0.6327, 0.4096], ["Si", 0.6207, 0.3816, 0.407], ["Si", 0.8701, 0.1282, 0.403], ["Si", 0.6227, 0.8758, 0.3999], ["Si", 0.8669, 0.6372, 0.4035], ["Si", 0.9974, 0.2461, 0.3571], ["Si", 0.2513, 0.0047, 0.3573], ["Si", 0.0008, 0.7494, 0.3568], ["Si", 0.2532, 0.5056, 0.3592], ["Si", 0.5035, 0.2525, 0.3588], ["Si", 0.7492, 0.0021, 0.357], ["Si", 0.4956, 0.7453, 0.3588], ["Si", 0.7463, 0.4992, 0.359], ["Si", 0.125, 0.125, 0.3128], ["Si", 0.375, 0.375, 0.3128], ["Si", 0.125, 0.625, 0.3128], ["Si", 0.375, 0.875, 0.3128], ["Si", 0.625, 0.125, 0.3128], ["Si", 0.875, 0.375, 0.3128], ["Si", 0.625, 0.625, 0.3128], ["Si", 0.875, 0.875, 0.3128], ["Si", 0.0, 0.0, 0.2681], ["Si", 0.25, 0.25, 0.2681], ["Si", 0.0, 0.5, 0.2681], ["Si", 0.25, 0.75, 0.2681], ["Si", 0.5, 0.0, 0.2681], ["Si", 0.75, 0.25, 0.2681], ["Si", 0.5, 0.5, 0.2681], ["Si", 0.75, 0.75, 0.2681], ["Si", 0.125, 0.375, 0.2235], ["Si", 0.375, 0.125, 0.2235], ["Si", 0.125, 0.875, 0.2235], ["Si", 0.375, 0.625, 0.2235], ["Si", 0.625, 0.375, 0.2235], ["Si", 0.875, 0.125, 0.2235], ["Si", 0.625, 0.875, 0.2235], ["Si", 0.875, 0.625, 0.2235], ["Si", 0.0, 0.25, 0.1788], ["Si", 0.25, 0.0, 0.1788], ["Si", 0.0, 0.75, 0.1788], ["Si", 0.25, 0.5, 0.1788], ["Si", 0.5, 0.25, 0.1788], ["Si", 0.75, 0.0, 0.1788], ["Si", 0.5, 0.75, 0.1788], ["Si", 0.75, 0.5, 0.1788], ["Si", 0.125, 0.125, 0.1341], ["Si", 0.375, 0.375, 0.1341], ["Si", 0.125, 0.625, 0.1341], ["Si", 0.375, 0.875, 0.1341], ["Si", 0.625, 0.125, 0.1341], ["Si", 0.875, 0.375, 0.1341], ["Si", 0.625, 0.625, 0.1341], ["Si", 0.875, 0.875, 0.1341], ["Si", 0.002, 0.9982, 0.0888], ["Si", 0.2521, 0.2495, 0.0868], ["Si", 0.0018, 0.4988, 0.0881], ["Si", 0.251, 0.7491, 0.0907], ["Si", 0.4978, 0.0049, 0.091], ["Si", 0.7521, 0.2435, 0.0884], ["Si", 0.5042, 0.4944, 0.0885], ["Si", 0.7525, 0.7462, 0.089], ["Si", 0.1296, 0.3764, 0.0412], ["Si", 0.3766, 0.121, 0.0412], ["Si", 0.1274, 0.8726, 0.0451], ["Si", 0.378, 0.6236, 0.0471], ["Si", 0.6271, 0.3666, 0.0422], ["Si", 0.876, 0.1149, 0.0422], ["Si", 0.6269, 0.8811, 0.05], ["Si", 0.8731, 0.62, 0.0418], ["Si", 0.9847, 0.2609, 0.0008], ["Si", 0.2739, 0.9681, 0.9991], ["Si", 0.02, 0.7312, 0.0014], ["Si", 0.235, 0.5334, 0.9999], ["Si", 0.5298, 0.2159, 0.9972], ["Si", 0.7316, 0.0011, 0.9978], ["Si", 0.4858, 0.7736, 0.0089], ["Si", 0.7758, 0.4646, 0.9985], ["Ti", 0.4372, 0.7663, 0.8381], ["Ti", 0.2663, 0.5628, 0.8952], ["O", 0.1885, 0.5653, 0.6415], ["O", 0.1593, 0.1833, 0.8768], ["O", 0.9599, 0.7226, 0.8518], ["O", 0.0011, 0.1193, 0.7928], ["O", 0.3428, 0.3406, 0.5889], ["O", 0.4367, 0.6239, 0.7013], ["O", 0.3793, 0.864, 0.9877], ["O", 0.6483, 0.3672, 0.595], ["Zr", 0.0038, 0.5324, 0.8362], ["Zr", 0.8997, 0.8702, 0.9036], ["O", 0.4897, 0.2633, 0.5269], ["Zr", 0.3806, 0.0478, 0.7932], ["O", 0.8447, 0.9312, 0.8354], ["O", 0.0976, 0.9386, 0.6788], ["Zr", 0.7956, 0.7628, 0.81], ["O", 0.2703, 0.2379, 0.7828], ["O", 0.5157, 0.5174, 0.5045], ["O", 0.1014, 0.3719, 0.8162], ["O", 0.3528, 0.7861, 0.648], ["Ti", 0.5729, 0.5082, 0.8016], ["O", 0.9214, 0.0661, 0.9004], ["O", 0.313, 0.4201, 0.8675], ["O", 0.4746, 0.087, 0.5791], ["O", 0.1475, 0.1299, 0.5793], ["O", 0.2005, 0.8526, 0.594], ["Zr", 0.1567, 0.7728, 0.6518], ["O", 0.2973, 0.0248, 0.7313], ["O", 0.7514, 0.681, 0.5881], ["O", 0.1782, 0.788, 0.4959], ["Zr", 0.3172, 0.1787, 0.5521], ["O", 0.3756, 0.735, 0.7775], ["O", 0.7189, 0.104, 0.7951], ["O", 0.9233, 0.1263, 0.6374], ["O", 0.2191, 0.0155, 0.9523], ["O", 0.5443, 0.9675, 0.9121], ["Ti", 0.2458, 0.2859, 0.8433], ["O", 0.2179, 0.9611, 0.805], ["O", 0.1081, 0.5534, 0.8915], ["O", 0.0486, 0.1937, 0.9592], ["Zr", 0.5038, 0.4193, 0.5618], ["O", 0.0001, 0.4368, 0.7193], ["O", 0.862, 0.5866, 0.7916], ["O", 0.816, 0.8828, 0.6476], ["O", 0.6187, 0.464, 0.8561], ["Zr", 0.1321, 0.9338, 0.5362], ["O", 0.9882, 0.6892, 0.635], ["O", 0.7602, 0.922, 0.9526], ["Zr", 0.7803, 0.2842, 0.63], ["O", 0.502, 0.7188, 0.8893], ["O", 0.1462, 0.6209, 0.7975], ["O", 0.7278, 0.2141, 0.4938], ["Zr", 0.3883, 0.9232, 0.5975], ["O", 0.9726, 0.7891, 0.9557], ["O", 0.673, 0.1055, 0.693], ["O", 0.7488, 0.1434, 0.5862], ["O", 0.1442, 0.3241, 0.6488], ["Zr", 0.4331, 0.0757, 0.6887], ["Ti", 0.2635, 0.6153, 0.7525], ["Ti", 0.6596, 0.7823, 0.5515], ["O", 0.4875, 0.2492, 0.946], ["O", 0.5529, 0.0108, 0.4902], ["Ti", 0.0953, 0.0802, 0.9173], ["O", 0.6947, 0.7397, 0.4939], ["O", 0.0204, 0.8528, 0.776], ["O", 0.5293, 0.961, 0.6482], ["Zr", 0.6179, 0.123, 0.5366], ["O", 0.0846, 0.1624, 0.7143], ["O", 0.4026, 0.1715, 0.8484], ["Zr", 0.1132, 0.1291, 0.6436], ["O", 0.8869, 0.4169, 0.8674], ["O", 0.6494, 0.5654, 0.7469], ["O", 0.4715, 0.9248, 0.8291], ["O", 0.7449, 0.3369, 0.6944], ["O", 0.0489, 0.026, 0.4871], ["O", 0.9679, 0.9402, 0.5726], ["Zr", 0.6737, 0.9229, 0.6918], ["Zr", 0.1101, 0.9896, 0.7456], ["O", 0.8786, 0.3586, 0.9828], ["O", 0.5934, 0.6947, 0.8098], ["Zr", 0.399, 0.3385, 0.7492], ["Ti", 0.8181, 0.7077, 0.6407], ["Zr", 0.0386, 0.2848, 0.7603], ["O", 0.8369, 0.5727, 0.6778], ["O", 0.718, 0.4956, 0.9503], ["Zr", 0.8113, 0.4798, 0.7345], ["O", 0.579, 0.7296, 0.97], ["O", 0.3028, 0.5212, 0.9519], ["Ti", 0.8471, 0.003, 0.6012], ["O", 0.5087, 0.7783, 0.58], ["O", 0.7423, 0.7713, 0.8818], ["O", 0.2379, 0.2204, 0.4951], ["O", 0.3753, 0.8767, 0.4572], ["O", 0.1242, 0.6291, 0.9891], ["O", 0.5153, 0.9144, 0.7299], ["O", 0.633, 0.735, 0.6712], ["Zr", 0.8588, 0.1097, 0.8365], ["O", 0.5857, 0.3569, 0.7717], ["O", 0.6384, 0.115, 0.9838], ["O", 0.8763, 0.3794, 0.4587], ["Zr", 0.0194, 0.4911, 0.6551], ["Zr", 0.5442, 0.7297, 0.7426], ["O", 0.7002, 0.208, 0.881], ["Zr", 0.5317, 0.1384, 0.8962], ["Zr", 0.7349, 0.3906, 0.8971], ["O", 0.4118, 0.5015, 0.7889], ["Zr", 0.1239, 0.811, 0.8305], ["O", 0.4085, 0.2824, 0.6849], ["O", 0.9146, 0.3951, 0.616], ["O", 0.2683, 0.4545, 0.7227], ["Zr", 0.3046, 0.4185, 0.6493], ["O", 0.0832, 0.9148, 0.8842], ["O", 0.3018, 0.061, 0.6424], ["Ti", 0.4795, 0.6788, 0.6462], ["O", 0.2807, 0.7192, 0.8615], ["O", 0.8515, 0.3128, 0.7705], ["O", 0.7309, 0.8194, 0.7495], ["O", 0.7122, 0.9337, 0.5605], ["Ti", 0.6129, 0.8132, 0.9196], ["O", 0.4896, 0.1581, 0.7516], ["O", 0.364, 0.3884, 0.4563], ["O", 0.3075, 0.9901, 0.5385], ["Zr", 0.6845, 0.2137, 0.747], ["O", 0.1878, 0.7126, 0.7153], ["O", 0.8713, 0.88, 0.4601], ["O", 0.4482, 0.5339, 0.6175]]}, "definitions": "The barrier for holes is the channel's valence edge less the insulator's, and that for electrons is the insulator's conduction edge less the channel's. By our own rule, the glass's valence edge passes over one filled level for every 20 anions, which in oxides usually puts it 0.2 to 0.7 eV under the highest, and with nitrogen can put it further. Its conduction edge passes over up to as many empty levels that are spread over fewer than ten atoms.", "run_times": ["r²SCAN and HSE06 on the channel's crystal in our DFT code (8 atoms): 26 s on 16 vCPUs (Intel Xeon).", "melt, quench and vibrations of the glass with PET-MAD, 6 runs (99 atoms): 1,515 to 1,631 s each on 4 vCPUs (AMD EPYC).", "r²SCAN relaxation of the glass in our DFT code, 6 runs (99 atoms): 95 to 451 s each on 16 vCPUs (AMD EPYC, Intel Xeon).", "levels of the glass in our DFT code, once with HSE06 and twice with dielectric-dependent PBE0, 6 runs (99 atoms): 178 to 382 s each on 16 vCPUs (AMD EPYC, Intel Xeon).", "melt and quench of the insulator on the channel with PET-MAD, 10 runs (215 atoms): 474 to 1,211 s each on 16 vCPUs (AMD EPYC, Intel Xeon).", "r²SCAN relaxation of the stack in our DFT code, 10 runs (215 atoms): 147 to 498 s each on 16 vCPUs (AMD EPYC, Intel Xeon)."]}